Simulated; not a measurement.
{"material": "amorphous Zr₈₅La₁₅ oxynitride with 20% N", "nominal_atomic_percent": {"La": 5.45, "N": 12.73, "O": 50.91, "Zr": 30.91}, "how_its_cells_were_made": "The learned potential PET-MAD-S 1.6 cooled 6 melts of about 100 atoms (starting temperature 3800 to 4400 K) at 84 to 290 K/ps, with its pressure corrected to DFT's, to 45% of their starting temperature, and then to 300 K in a few ps. VASP, in r²SCAN+rVV10 without spin, then relaxed each glass's atoms and volume at 0 K. Springs kept the hot anions from pairing. So fast a quench leaves more disorder than a real glass has, and the composition may really crystallise or unmix.", "cell": "Number 1 of 6. One cell's values scatter about the glass's.", "atoms_in_the_cell": {"La": 5, "N": 13, "O": 52, "Zr": 32}, "structure": {"method": "A learned potential's quench, last relaxed in r²SCAN+rVV10 by our DFT code.", "cubic_cell_side_angstrom": 11.081, "positions_angstrom": {"La": [[6.71, 6.62, 2.91], [10.0, 0.54, 10.29], [4.85, 2.89, 7.74], [3.34, 4.4, 2.69], [10.21, 8.92, 1.6]], "N": [[2.56, 6.22, 5.13], [2.99, 8.28, 7.87], [10.68, 1.07, 5.01], [2.06, 3.22, 4.37], [1.95, 6.25, 2.2], [3.87, 9.65, 2.95], [7.77, 1.57, 8.45], [6.59, 6.92, 9.95], [5.57, 9.54, 9.1], [2.81, 2.43, 6.75], [9.03, 4.11, 7.24], [10.46, 4.08, 3.66], [5.81, 10.48, 0.55]], "O": [[0.51, 7.19, 8.47], [5.8, 6.9, 7.15], [9.69, 5.53, 1.34], [0.93, 4.83, 10.19], [9.77, 9.85, 3.97], [4.86, 7.6, 4.38], [1.77, 0.57, 3.49], [5.16, 4.86, 4.06], [6.81, 2.71, 2.5], [7.89, 4.76, 3.65], [8.02, 0.34, 6.07], [1.3, 3.14, 1.71], [1.17, 9.07, 3.03], [8.5, 2.24, 0.4], [2.0, 0.09, 6.25], [7.75, 7.75, 1.2], [10.61, 1.03, 7.89], [0.43, 10.67, 0.92], [9.09, 4.48, 9.88], [10.02, 6.95, 3.93], [10.85, 8.71, 6.21], [2.3, 8.91, 5.36], [6.19, 4.4, 9.11], [5.06, 0.56, 7.99], [8.25, 8.91, 7.02], [6.26, 4.4, 6.3], [9.03, 6.56, 8.53], [7.35, 8.6, 4.06], [8.47, 10.53, 0.84], [0.71, 3.51, 7.74], [3.32, 2.15, 9.39], [3.59, 4.96, 7.17], [1.08, 7.87, 0.07], [9.41, 8.12, 10.48], [3.2, 1.15, 0.82], [3.74, 6.72, 10.16], [0.13, 5.61, 6.37], [9.49, 1.81, 2.62], [0.08, 9.81, 9.11], [3.12, 9.73, 11.0], [6.89, 0.14, 3.29], [0.75, 1.89, 10.01], [5.93, 1.9, 10.7], [5.29, 10.1, 5.94], [7.18, 4.82, 0.72], [8.29, 10.04, 9.23], [4.87, 6.21, 1.63], [2.64, 10.83, 8.79], [4.98, 2.0, 4.92], [8.19, 6.41, 5.85], [3.51, 4.36, 0.27], [8.32, 2.7, 5.08]], "Zr": [[8.48, 6.3, 10.77], [4.48, 0.22, 10.19], [1.91, 4.26, 6.18], [1.8, 8.98, 9.59], [2.2, 2.73, 11.0], [1.53, 1.5, 8.09], [0.65, 10.26, 4.79], [0.38, 2.26, 3.36], [8.65, 3.67, 2.04], [8.93, 8.27, 5.23], [9.33, 4.83, 5.29], [4.94, 7.7, 8.8], [7.5, 2.97, 9.89], [4.64, 5.97, 5.72], [6.99, 0.85, 1.31], [8.83, 0.62, 4.2], [5.33, 5.45, 10.98], [11.07, 5.74, 2.77], [9.16, 1.98, 6.95], [6.97, 10.72, 7.73], [6.45, 3.27, 4.45], [7.37, 5.6, 7.7], [1.44, 7.43, 6.57], [3.59, 10.11, 7.1], [2.06, 6.14, 0.08], [9.72, 8.54, 8.46], [10.68, 5.05, 8.51], [3.02, 1.55, 4.99], [7.14, 9.17, 10.79], [2.86, 7.89, 3.6], [5.61, 9.72, 4.01], [2.39, 10.52, 1.68]]}}, "density": {"method": "The volume that VASP's r²SCAN+rVV10 gave after the learned potential's quench.", "known_error": "It was 4% from the measured density (root mean square) in 45 oxide glasses and dense films.", "g_per_cm3": 5.65}, "thermal_conductivity": {"method": "Calculated by the harmonic theory of Allen and Feldman, in r²SCAN+rVV10 without spin, by our plane-wave PAW DFT code. That relaxed the cell's atoms again at its volume, to 0.003 eV/Å, and found its force constants by perturbation theory, at 500 eV and Γ. They were interpolated to 4×4×4 wavevectors, with the long-ranged forces of the Born charges. A mode's diffusivity sums its couplings to the others by the heat flux, and we gave that sum's delta function a Gaussian's standard deviation of 1.1 meV, which is four spacings of the lower half of the modes. The modes have Bose–Einstein statistics, and the structure is frozen at every temperature. Anharmonicity, the long free paths of sound waves, any electrons' heat and a film's interfaces are left out.", "known_error": "It usually reads low, and it failed its check on films. For about 55 bulk oxide glasses at room temperature, it gave a median 0.8 of the measured value, and 0.65 to 1.1 for eight in ten. About a quarter of those were measured as diffusivities, which we multiplied by our own heat capacities. For 19 oxide and nitride films the median was 0.8 too, but that range was 0.5 to 1.6, and it predicted the changes between one laboratory's films no better than assuming none. In–Zn and In–Ga–Zn oxides read 0.45 to 0.75, and no oxide of Hf or Zr could be checked. Other temperatures are nearly unchecked, and the cold values can be much lower still, as Si₃N₄'s was at 100 K.", "cautions": ["Some of these results are doubtful; see the notes after them."], "at_300_k_w_per_m_k": 0.951, "along_x_y_and_z_at_300_k_w_per_m_k": [0.977, 0.948, 0.928], "by_temperature_w_per_m_k": {"100 K": 0.478, "150 K": 0.668, "200 K": 0.799, "250 K": 0.889, "300 K": 0.951, "400 K": 1.03, "500 K": 1.07, "600 K": 1.09}, "notes_on_the_results": {"cautions": ["In this cell, the Bragg reflections are near or over our limit for a glass, so there may be some crystalline order."]}}, "dielectric_response": {"method": "Perturbation theory in r²SCAN+rVV10 by our DFT code, on a shifted 2×2×2 mesh, with the ions' part from the harmonic modes at Γ. One soft mode can dominate that part in a cell.", "known_error": "These weren't themselves checked against measurements. In 356 oxide cells both constants were a median 2% above those of a method in VASP, whose static constant erred by about 25% against measured oxides. That one was 1.6 to 1.8 times too high for five of nine films with much La or Zr, and only 0.4 to 0.6 of the four highest measured constants, those of Nb₂O₅, SrTa₂O₆, LaLuO₃ and a bismuth borate.", "electronic_dielectric_constant": 5.3, "static_dielectric_constant": 25.4, "mean_born_charges_e": {"La": 4.33, "N": -3.24, "O": -2.68, "Zr": 4.99}}, "notes_on_the_results": {"remarks": ["1 of the 6 melts showed Bragg peaks at first, and ended amorphous only when cooled again, faster."]}, "run_times": ["r²SCAN+rVV10 relaxation, perturbation theory with a field and Allen–Feldman sums in our DFT code (102 atoms): 635 s on 16 vCPUs (AMD EPYC)."]}